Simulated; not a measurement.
{"formula": "Na2BeB2O5", "space_group": "C2/c", "property": "point defect", "of": {"defect": "Ce on Na's site"}, "method": {"name": "HSE06 supercell at one k-point, with the atoms held where r²SCAN left them after a search in PBEsol, and corrected for its size", "program": "VASP 6.6.1, with our DFT code for the band gap and the permittivities, and pydefect 0.10.1 for the correction", "known_error": "Levels of a 4f shell weren't checked against measurement, but in r²SCAN Eu's lay 1.1 and 2.9 eV nearer the valence band, in two crystals, than an empirical model of spectra puts them."}, "notes": ["Charges from +3 to −3 were calculated, in a supercell of 80 atoms whose images lie 9.7 Å apart. There, at one mean-value k-point, away from Γ, VASP relaxed 31 defect structures with PBEsol, and then, with r²SCAN, the best at each charge that the defect held. A relaxation stops, often at its first step in the second functional, once it is predicted to gain under 4 meV more in the first or 8 meV in the second, and that gain is counted. One that runs out of steps may have up to 50 meV left. The size correction (after Kumagai and Oba) uses a static permittivity of 4.6 to 6.1 by axis.", "Each charge's spin was chosen at a k-point that splits degenerate levels, and in PBEsol unless another came close there, so a higher one may be the true one. Only the nearest neighbours are listed, so longer bonds may be left out.", "The remaining notes are on the crystal's structure and ground state.", "The gap in r²SCAN is typically 20 to 30% too narrow, by our tests."], "structure": {"cell": {"a": 5.782, "b": 8.143, "c": 8.868, "beta": 100.28}, "sites": [["Na", "8f", 0.0148, 0.1948, 0.0749], ["Be", "4e", 0, 0.7904, 0.25], ["B", "8f", 0.1652, 0.4928, 0.6768], ["O", "4e", 0, 0.4267, 0.25], ["O", "8f", 0.1559, 0.3277, 0.6588], ["O", "8f", 0.1697, 0.0888, 0.8722]], "relaxed_in": "r²SCAN", "starting_structure": "a measured one from the Crystallography Open Database"}, "values": {"host_band_gap_eV": 6.76, "stable_charges": [3, 2, 1, 0, -2], "further_charges_may_be_stable": true, "transition_levels": [{"charges": "+3/+2", "above_valence_band_eV": 0.07, "below_conduction_band_eV": 6.69}, {"charges": "+2/+1", "above_valence_band_eV": 4.74, "below_conduction_band_eV": 2.02}, {"charges": "+1/0", "above_valence_band_eV": 4.83, "below_conduction_band_eV": 1.93}, {"charges": "0/-2", "above_valence_band_eV": 6.45, "below_conduction_band_eV": 0.31}]}, "ground_state": {"method": "r²SCAN", "program": "our DFT code", "energy_above_hull_meV_per_atom": 0, "magnetic_order": "none"}, "notes_on_the_results": {"notes": ["VASP then ran HSE06 on six of the defect's structures and on the perfect cell, with the atoms held. Those are the states that were stable in r²SCAN or might become so, with any other spin that lay lowest in PBEsol but that neither of the two could hold, and the hybrid hasn't tested any other charge. The valence-band top is the perfect cell's highest level, moved by r²SCAN's step from its k-point to the true top, and the gap of 6.8 eV is HSE06's by our DFT code.", "As the Fermi level rises through the gap, the defect's charge goes from +3 to +2, then +1, then 0, then −2. (+3/+2) lies 0.07 eV above the valence-band top and 6.69 eV below the conduction-band bottom. (+2/+1) lies 4.74 eV above the valence-band top and 2.02 eV below the conduction-band bottom. (+1/0) lies 4.83 eV above the valence-band top and 1.93 eV below the conduction-band bottom. (0/−2) lies 6.45 eV above the valence-band top and 0.31 eV below the conduction-band bottom. It takes more than one electron at once, but there the charge −1 lies 0.02 eV higher, so near that a negative U isn't shown.", "Counting from the valence-band top, the study from r²SCAN's energies, in the same gap, has (+3/+2) at 0.65 eV; (+2/+1) at 4.50 eV; (+1/0) at 4.98 eV; (0/−1) at 6.27 eV; (−1/−2) at 6.50 eV.", "At a charge of +3, it has 7 O at 2.25 to 2.43 Å and 2 B at 2.78 to 2.84 Å, where Na had 7 O at 2.31 to 2.76 Å and 2 B at 2.80 Å. At a charge of +2, with one unpaired electron and 98% of the atoms' spin on one Ce, it has 7 O at 2.34 to 2.57 Å and 2 B at 2.80 to 2.92 Å, where Na had 7 O at 2.31 to 2.76 Å and 2 B at 2.80 Å. At a charge of +1, with two unpaired electrons and 84% of the atoms' spin on one Ce, it has 7 O at 2.39 to 2.57 Å and 3 B at 2.71 to 2.94 Å, where Na had 7 O at 2.31 to 2.76 Å and 2 B at 2.80 Å. At a charge of 0, with one unpaired electron and 98% of the atoms' spin on one Ce, it has 7 O at 2.28 to 2.70 Å and 2 B at 2.56 to 2.92 Å, where Na had 7 O at 2.31 to 2.76 Å and 2 B at 2.80 Å, and 2 B atoms have moved 0.6 to 0.7 Å off their sites. At a charge of −2, with one unpaired electron and 98% of the atoms' spin on one Ce, it has 7 O at 2.27 to 2.68 Å and 2 B at 2.61 to 2.99 Å, where Na had 7 O at 2.31 to 2.76 Å and 2 B at 2.80 Å, and 4 B atoms have moved 0.7 Å off their sites.", "Where Ce has a partly filled d or f shell, its levels are less sure, since its structures and spins come from semilocal functionals, and a hybrid too can misplace such a shell. Spin–orbit coupling is left out, though it is strong in the f shell of Ce. That near the valence-band top, and at so high a charge, (+3/+2) may not lie in the gap at all, given the error of the correction for the cell's size.", "The charge +1 is stable by only 0.04 eV, which is within this method's error, so it may not be stable at all. In the study in r²SCAN, the last hole at a charge of +3 is bound hardly more deeply, if at all, than one that traps itself in the perfect crystal, which gains 1.08 eV with its self-interaction avoided. So it may belong or pass to the host, and that charge may not be stable. In the study in r²SCAN, the last electron at a charge of −2 is bound hardly more deeply, if at all, than one that traps itself in the perfect crystal, which gains 0.39 eV with its self-interaction avoided. So it may belong or pass to the host, and that charge may not be stable. HSE06 often makes so wide a gap too narrow, by a few tenths of an eV or, in the widest, by over 2 eV, so levels may lie further from one edge or both than is given, and one just inside the true gap may be missed."]}, "run_times": {"this_property": ["Our DFT code, r²SCAN single point (20 atoms, 42 k-points): 16 s on 4 vCPUs (Intel Xeon).", "Our DFT code, HSE06 single point with band energies (20 atoms, 30 k-points, bands at 2 k-points): 78 s on 16 vCPUs (Intel Xeon).", "Our DFT code, r²SCAN single point with band energies (20 atoms, 108 k-points, bands at 4 k-points): 22 s on 4 vCPUs (Intel Xeon).", "Our DFT code, r²SCAN DFPT Γ-point phonons, permittivity and Born charges with their ground state (20 atoms, 42 k-points, further k-points of its own for the field's response): 41 s on 16 vCPUs (Intel Xeon).", "pydefect, finite-size charge corrections, 38 runs: 2 to 4 s each on 4 vCPUs, summing to 84 s.", "Its runs, timed or not, include those on the perfect crystal, and the semilocal search for the defect's structures."]}}